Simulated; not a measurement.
{"formula": "CsNdZnTe3", "space_group": "Cmcm", "property": "effective masses", "method": {"name": "r²SCAN+rVV10 without spin–orbit coupling or phonons, as the bare bands' conductivity masses, averaged over each edge's carriers at 300 K", "program": "Our DFT code and BoltzTraP2 26.3.1", "known_error": "We have no test with 4f electrons in the core, and in our tests against HSE06 with spin–orbit coupling, r²SCAN's mean masses were 8% off for the electrons of 12 semiconductors and 13% off for the holes of nine, which were mostly too light."}, "notes": ["A carrier's mass is the harmonic mean over directions.", "The distance to the next band is the least at one k-point, among the states within 0.1 eV of the edge.", "Spin–orbit coupling on its heavy atoms can change the masses markedly.", "Real 4f levels, which are left out, can lie within the gap, and then take the place of a band edge.", "Coordinates of k are in the reciprocal axes of the conventional cell.", "The remaining notes are on the crystal's structure and ground state.", "Nd is calculated as trivalent, with its 4f electrons held in the core, so their moment and levels are left out. Its PAW file is pslibrary's, regenerated with an added f projector that was set by agreement with VASP.", "The gap in r²SCAN+rVV10 is typically 20 to 30% too narrow, by our tests.", "With spin–orbit coupling a gap in r²SCAN+rVV10 is usually too narrow, so it needn't be nearer the real one than the gap without.", "The ground state's values with spin–orbit coupling are our DFT code's without it, plus the changes that VASP finds in r²SCAN, since our DFT code can't add it with our PAW files that hold 4f electrons in the core."], "caution": "The crystal's structure or ground state is in some doubt; see the notes after the results.", "values": {"electron_mass_mₑ": 0.56, "electron_masses_by_direction_mₑ": {"along a": 0.24, "along c": 1.2, "along b": 2.9}, "electron_density_of_states_mass_mₑ": 0.9, "effective_density_of_conduction_states_at_300_K_per_cm3": 2.1e+19, "conduction_bottom_at": "zone-boundary point k = (0, 1, 0)", "distance_to_the_next_conduction_band_eV": 0.2, "hole_mass_mₑ": 0.48, "hole_masses_by_direction_mₑ": {"along a": 0.19, "along b": 2.0, "along c": 2.1}, "hole_density_of_states_mass_mₑ": 0.82, "effective_density_of_valence_states_at_300_K_per_cm3": 1.9e+19, "valence_top_at": "Γ", "distance_to_the_next_valence_band_eV": 0.05}, "structure": {"cell": {"a": 4.471, "b": 16.694, "c": 11.918}, "sites": [["Cs", "4c", 0, 0.2574, 0.25], ["Nd", "4a", 0, 0, 0], ["Zn", "4c", 0, 0.5407, 0.25], ["Te", "4c", 0, 0.9418, 0.25], ["Te", "8f", 0, 0.3736, 0.5635]], "relaxed_in": "r²SCAN+rVV10", "starting_structure": "a measured one from the Crystallography Open Database"}, "ground_state": {"method": "r²SCAN+rVV10", "program": "our DFT code", "energy_above_hull_meV_per_atom": 0, "magnetic_order_without_4f_moments": "none"}, "notes_on_the_results": {"notes": ["The remaining notes are on the crystal's structure and ground state.", "The ground state's band edges weren't searched for again with spin–orbit coupling, so its gap with that may be too wide."]}, "run_times": {"this_property": ["Our DFT code, r²SCAN+rVV10 single point with band energies, 6 runs (12 atoms, 24 k-points): from 15 s (bands at 28 k-points) to 30 s (bands at 320 k-points) on 16 vCPUs (AMD EPYC), summing to 2.0 min.", "BoltzTraP2, band interpolation and Boltzmann transport (12 atoms, 6 bands, 565 irreducible k-points): 11 s on 4 vCPUs (AMD EPYC).", "Together these used 34 vCPU-minutes."]}}